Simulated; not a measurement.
{"formula": "LiMgAs", "space_group": "F-43m", "property": "piezoelectric response", "method": {"name": "r²SCAN, from the Berry phases and stresses of strained cells, the Born charges and the vibrations at Γ, at 0 K", "program": "dft", "known_error": "In our tests of r²SCAN on three crystals like wurtzite, d₃₃ was 2 to 20% from the measured one, and a soft crystal's coefficients, or those whose electrons' and atoms' parts largely cancel, can be much further off."}, "notes": ["The coefficients are the independent ones of one domain, in Voigt's notation, with x along a and y in the plane of a and b. e is for a held strain, and d for a free crystal. Both change sign in the inverted crystal.", "The remaining notes are on the crystal's structure and ground state.", "The gap in r²SCAN is typically 20 to 30% too narrow, by our tests."], "caution": "Some of these results are doubtful; see the notes after them.", "structure": {"cell": {"a": 6.164}, "sites": [["Li", "4a", 0, 0, 0], ["Mg", "4b", 0.5, 0.5, 0.5], ["As", "4c", 0.25, 0.25, 0.25]], "relaxed_in": "r²SCAN", "starting_structure": "a calculated one from the Materials Project"}, "values": {"largest_longitudinal_e_C_per_m2": 0.1, "largest_longitudinal_d_pC_per_N": 1.2, "largest_shear_d_pC_per_N": 2.1, "size_of_hydrostatic_d_pC_per_N": 0.0, "largest_longitudinal_g_mV_m_per_N": 11.9, "largest_thickness_coupling_k2_percent": 0.1, "largest_shear_thickness_coupling_k2_percent": 0.2, "largest_clamped_film_e31f_C_per_m2": 0.09, "largest_harvesting_figure_GPa": 0.08, "e_C_per_m2": {"e14": -0.09}, "d_pC_per_N": {"d14": -2.1}, "elastic_constants_GPa": {"C11": 103, "C12": 24.4, "C44": 42.0}}, "ground_state": {"method": "r²SCAN", "program": "dft", "energy_above_hull_meV_per_atom": 0, "magnetic_order": "none"}, "notes_on_the_results": {"notes": ["The longitudinal e is largest in size along [111], at −0.10 C/m². Of that, +0.26 comes from the electrons with the atoms held, and −0.36 from the atoms' shifts, to which the vibration at 250 cm⁻¹ (62% Mg and 29% As, by kinetic energy) gives −0.42.", "A plate's most nearly longitudinal thickness vibration has a coupling k² of up to 0.1%, with the plate's normal along [111]. Along it, the static permittivity with the cell held is 11.3, and the stiffness against stretching is 107 GPa. A shear thickness vibration's k² is up to 0.2%, with the normal along [110]. Its motion is along (x, y, z) = (0.00, 0.00, 1.00), with an e of 0.09 C/m² in size and a stiffness at zero field of 42.0 GPa. The static permittivity along that normal is 11.3.", "In a film that its substrate holds in the plane, the transverse coefficient e₃₁,f, which is the charge on its faces for a stretch in the plane, is up to 0.09 C/m² in size, with the film's normal along [001]. With that normal, e₃₁,f is −0.09 C/m² for a stretch along (x, y, z) = (0.71, 0.71, 0.00), against +0.09 for one across that. Of the −0.09, +0.23 comes from the electrons with the atoms held, and −0.32 from the atoms' shifts, to which the vibration at 250 cm⁻¹ (62% Mg and 29% As, by kinetic energy) gives −0.37. The harvesting figure e₃₁,f²/ε is up to 0.08 GPa, with the normal along (x, y, z) = (0.19, 0.19, 0.96), where the film's relative permittivity is 11.3.", "In size, the largest longitudinal d is 1.2 pC/N, along [111]. The largest voltage coefficient g of a plate with electrodes on its faces, which is d over the free crystal's permittivity, both along its normal, is 11.9 mV m/N, along [111]. The largest shear coefficient of any cut is 2.1 pC/N in size, with the field along [001], and the shear in the plane normal to the field. The crystal isn't polar, so an equal pressure on all sides gives no polarisation.", "The electrons' and the atoms' parts largely cancel, so e and the figures that follow from it are rough."]}, "run_times": {"this_property": ["r²SCAN DFPT Γ-point phonons, permittivity and Born charges with their ground state (3 atoms, 6×6×6 k-mesh, further k-points of its own for the field's response): 10 s on 4 vCPUs (AMD EPYC 9R45).", "r²SCAN single point with Berry-phase polarisation, 3 runs (3 atoms, 6×6×6 k-mesh): 1 to 5 s each on 4 vCPUs, summing to 10 s.", "Together these used 80 vCPU-seconds."]}}